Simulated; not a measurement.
{"title": "On FeCl₂(10-14), one Fe atom takes 2 CH₃CN", "sort": "ligand addition", "process": "A model of a step in thermal atomic layer etching. Materials and reagents are varied systematically, so this pair needn't be a known or workable etch.", "surface": "FeCl₂(10-14). The reacting atom is one of the top Fe atoms, chosen for its low coordination. It starts with 5 Cl as neighbours, of which no Cl is terminal.", "notation": "Each energy is that of its equation's right side less the left, so it's negative where energy is released. What isn't in square brackets is a gas.", "series": [{"series": "On chlorides, heavier halides and chlorinated surfaces, a metal atom takes 2 CH₃CN", "what_changes": "the surface", "here": "FeCl₂(10-14)"}, {"series": "On the (10-14) face of a dichloride of the CdCl₂ type, a metal atom takes 2 CH₃CN", "what_changes": "the compound", "here": "FeCl₂"}, {"series": "On FeCl₂(10-14), one Fe atom takes 2 of a neutral base", "what_changes": "the ligand", "here": "CH₃CN"}, {"series": "On FeCl₂(10-14), one Fe atom takes one CH₃CN after another", "what_changes": "their number", "here": 2}], "method": {"slab": "The slab was cut from the crystal, at r²SCAN+rVV10's lattice, as a stoichiometric and nonpolar one whose ending the learned potential PET-MAD chose. Both its sides were relaxed in r²SCAN+rVV10 before its lowest atoms were held. Its ions start in high spin, all parallel. The searches for lower electronic states keep that order, and no Hubbard U is used. For this record DFT relaxed all but the 18 held atoms of the slab's 72 (Fe₂₄Cl₄₈), in a periodic cell of 12.71 by 12.71 Å at 68° (1.50 nm²) that is 27.5 Å high.", "dft": "Plane-wave PAW DFT in our DFT code, with a cutoff of 570 eV (around which the plane waves fade out), the Γ point alone, Gaussian smearing of 0.02 eV and a dipole correction. Each gas is one molecule in a box, at the same cutoff. Structures were converged on r²SCAN+rVV10's own forces, to 0.03 eV/Å unless a doubt says otherwise, by our optimiser, in which a learned potential only chooses the next point. Each energy is then a single point with a search for lower electronic states, magnetic ones included. The values in HSE06-D3(BJ), rev-vdW-DF2 and RPBE are such single points on r²SCAN+rVV10's structures, and not those methods' own minima or saddles. RPBE has no dispersion term, so can put a state that dispersion binds, as it does a large adsorbed molecule, far too high.", "search": "Each changed surface was searched with the potential PET-MAD-S 1.6, learned from r²SCAN without spin, with D3(BJ) added, in 144 to 480 relaxations from random starts, short hot dynamics, ligands placed anew and hops of anions. That potential was shown Mg in place of Fe, and Zn for the reacting atom. The lowest forms were then annealed and ranked again by a second learned potential, for further starts. Only forms in which every ligand is whole and bonded to the reacting atom, and no other metal atom has moved by over 1.6 Å, were counted. Those counts include a deeper search, from new starts and with more moves of anions, for the surface with 2 CH₃CN on its Fe atom and the surface without its Fe atom and 2 Cl. The vacancy was also searched without the limit on moves, which gained 0.1 eV at most. More starts were then made from these states' forms and their relatives' (with other ligands, or more or fewer, on this slab or a like one), and most were first relaxed and ranked with a second learned potential. Such a start led DFT to the given form of [the surface with 2 CH₃CN on its Fe atom]. This record's counts and times leave out that ranking, and the starts that weren't kept. Molecules' shapes and spins were searched with the learned potential OrbMol-v2. DFT relaxed the lowest one or few of each, and its own lowest is given. A lower form may exist.", "crystal": "The bulk crystal is FeCl₂ in the space group C2/m, relaxed in r²SCAN+rVV10, with a 7×7×7 mesh of k-points. It starts as a ferromagnet, and its largest moment in μB ends at 3.7 in HSE06-D3(BJ), 3.6 in RPBE, 3.5 in rev-vdW-DF2 and 3.6 in r²SCAN+rVV10."}, "known_errors": ["This sort of step hasn't been checked against measurements on surfaces.", "A search with twice the effort and another seed led DFT to a form of one of the changed surfaces over 0.1 eV lower in 11 of 46 repeated cases (by up to 1.33 eV). Those repeats were made without any deeper search. On halides, slabs with 1.5 to 2.1 times the atoms changed 12 cases' energies by 0.076 eV on average (2.1% of their mean size), and by at most 0.22. VASP, on the same structures and where it found the same total moments, changed 26 cases' energies by 0.035 eV on average (1.3% of their mean size), and by at most 0.18. A finer k-mesh changed 24 cases' energies by 0.007 eV on average (0.2% of their mean size), and by at most 0.08.", "With two or more ligands on the atom, one search alone can miss a far lower form. ", "Molecules and crystals passed our check of the changes between like cases, against measured or tabulated enthalpies, which include the vibrations that these energies lack. r²SCAN+rVV10's mean errors, with their shares of the enthalpies' mean size, were 0.17 eV (5%) for 19 sublimations of halides, 0.10 eV (9%) for 13 gaseous dimers and adducts, 0.31 eV (33%) for 9 gas reactions that each exchange two to four F for Cl (half of it from InF₃ alone) and 0.33 eV (35%) for 4 reactions that form gaseous acetylacetonates. In the first two groups its values mostly lie above the enthalpies. On r²SCAN+rVV10's structures the four shares were 4, 8, 50 and 52% in HSE06-D3(BJ); 11, 10, 39 and 46% in rev-vdW-DF2; 43, 42, 41 and 53% in RPBE; 4, 5, 35 and 24% in ωB97M-V.", "Energies are electronic ones, extrapolated to no smearing, with no zero-point, thermal or entropy terms and no spin–orbit coupling. They hold for this slab and coverage, and the slab's size wasn't varied for this case.", "These are differences between minima. No barrier was calculated, nor any decomposition of the ligands, and each gas is the one written molecule, though some would condense or form larger ones."], "doubts": ["Some of these results are doubtful; see the notes after them."], "values": [{"quantity": "energy to take up the last ligand", "definition": "[the surface with 1 CH₃CN on its Fe atom] + CH₃CN → [the surface with 2 CH₃CN on its Fe atom]", "eV": {"r²SCAN+rVV10": -0.75, "HSE06-D3(BJ)": -0.61}}, {"quantity": "energy for the atom to leave with its ligands", "definition": "[the surface with 2 CH₃CN on its Fe atom] → [the surface without its Fe atom and 2 Cl] + FeCl₂(CH₃CN)₂", "eV": {"r²SCAN+rVV10": 2.03, "HSE06-D3(BJ)": 3.25, "rev-vdW-DF2": 0.99}}, {"quantity": "energy for the atom to leave as its plain halide", "definition": "[the starting surface] → [the surface without its Fe atom and 2 Cl] + FeCl₂", "eV": {"r²SCAN+rVV10": 2.41, "HSE06-D3(BJ)": 3.52, "rev-vdW-DF2": 1.51, "RPBE": 0.19}, "agreement": "The 3 methods with dispersion agree on the sign, and span 2.01 eV, or 83% of r²SCAN+rVV10's value. RPBE, without dispersion, has the same sign as r²SCAN+rVV10."}, {"quantity": "energy of the whole removal from this site", "definition": "[the starting surface] + 2 CH₃CN → [the surface without its Fe atom and 2 Cl] + FeCl₂(CH₃CN)₂", "eV": {"r²SCAN+rVV10": 0.46, "HSE06-D3(BJ)": 1.86, "rev-vdW-DF2": -0.27, "RPBE": -1.07}, "agreement": "The 3 methods with dispersion disagree on the sign, and span 2.13 eV, at least twice the size of r²SCAN+rVV10's value. RPBE, without dispersion, has the opposite sign to r²SCAN+rVV10."}, {"quantity": "energy of the whole removal from the bulk crystal", "definition": "[one Fe atom's share of the bulk crystal] + 2 CH₃CN → FeCl₂(CH₃CN)₂", "eV": {"r²SCAN+rVV10": 0.21, "rev-vdW-DF2": 0.1}}], "notes": ["With 2 CH₃CN, a form with a ligand on a neighbouring atom may lie lower.", "With 2 CH₃CN, 1 of the surface's own Cl has gone to a new site, and that state's energy includes this, on which the methods can differ much.", "In RPBE and rev-vdW-DF2 a slab has next to no gap where r²SCAN+rVV10 gives it one, so those values are less sure.", "HSE06-D3(BJ)'s values are less sure, since the program warned of the starting surface, the surface with 1 CH₃CN on its Fe atom, the surface with 2 CH₃CN on its Fe atom and the surface without its Fe atom and 2 Cl (dispersion reference change).", "D3's coefficients for Fe switch near these structures, by a step of about 0.16 eV for each such atom, so HSE06-D3(BJ)'s values, and any that build on them, are less sure."], "states": {"about": "All of these are r²SCAN+rVV10's, unless a key names another method. An atom's number is its place in the cell, and a bonded neighbour is any atom within about 1.3 times the sum of the covalent radii. Atoms' moments are Hirshfeld's. A slab's gap and edges are those of the whole thin slab at its k-points, surface states and underside included, so they aren't the material's own. Where a molecule has no bound empty level, its LUMO is a state of its box. The dipole is the whole cell's, and is positive where its positive end is on top. Numbers differ from state to state. Positions are those of the reacting atom, its ligands and their bonded neighbours, or of the atoms around a vacancy, with the vacuum along +z.", "each": [{"state": "the starting surface", "formula": "Fe₂₄Cl₄₈", "bonded_neighbours_Å": {"Fe22": "Cl62 2.31, Cl58 2.39, Cl61 2.39, Cl59 2.41, Cl60 2.60"}, "bonds_that_tie_it_to_the_surface_Å": {"Fe22": [2.31, 2.39, 2.39, 2.41, 2.6]}, "bader_charges_e": {"Fe22": 1.3}, "moments_muB": {"cell": 96.0, "Fe22": 3.62, "sizes on the other Fe": "3.60 to 3.62"}, "gap_eV": {"r²SCAN+rVV10": 0.73, "HSE06-D3(BJ)": 3.29}, "band_edges_from_the_vacuum_eV": {"r²SCAN+rVV10": {"highest_filled": -5.53, "lowest_empty": -4.8}, "HSE06-D3(BJ)": {"highest_filled": -7.01, "lowest_empty": -3.72}}, "dipole_e_Å": 0.0, "positions_Å": "Fe22 0.01 0.09 13.73; Cl58 -0.02 -0.10 11.35; Cl59 2.34 -0.48 13.88; Cl60 -0.56 -2.44 13.88; Cl61 0.69 2.32 14.27; Cl62 -2.22 0.36 14.27"}, {"state": "the surface with 1 CH₃CN on its Fe atom", "formula": "Fe₂₄C₂H₃NCl₄₈", "other_starts_relaxed_by_dft_lie_higher_by_eV": [0.0, 0.02], "bonded_neighbours_Å": {"Fe22": "N73 2.10, Cl62 2.34, Cl61 2.44, Cl59 2.52, Cl58 2.58, Cl60 2.60"}, "bonds_that_tie_it_to_the_surface_Å": {"Fe22": [2.34, 2.44, 2.52, 2.58, 2.6]}, "ligands'_bonds_to_metal_atoms_Å": ["CH₃CN: N73–Fe22 2.10"], "rise_from_its_starting_place_Å": 0.41, "bader_charges_e": {"Fe22": 1.37, "N73": -1.36, "sum over the ligands": 0.03}, "moments_muB": {"cell": 96.0, "Fe22": 3.62, "sizes on the other Fe": "3.60 to 3.62"}, "gap_eV": {"r²SCAN+rVV10": 0.67, "HSE06-D3(BJ)": 3.17}, "dipole_e_Å": 0.67}, {"state": "the surface with 2 CH₃CN on its Fe atom", "formula": "Fe₂₄C₄H₆N₂Cl₄₈", "other_starts_relaxed_by_dft_lie_higher_by_eV": [0.21, 0.21, 0.24], "bonded_neighbours_Å": {"Fe22": "N79 2.08, N73 2.11, Cl62 2.36, Cl59 2.47, Cl58 2.52, Cl60 2.58"}, "bonds_that_tie_it_to_the_surface_Å": {"Fe22": [2.36, 2.47, 2.52, 2.58]}, "ligands'_bonds_to_metal_atoms_Å": ["CH₃CN: N73–Fe22 2.11", "CH₃CN: N79–Fe22 2.08"], "rise_from_its_starting_place_Å": 0.3, "bader_charges_e": {"Fe22": 1.41, "N73": -1.42, "N79": -1.37, "sum over the ligands": 0.03}, "moments_muB": {"cell": 96.0, "Fe22": 3.6, "sizes on the other Fe": "3.59 to 3.62"}, "gap_eV": {"r²SCAN+rVV10": 0.68, "HSE06-D3(BJ)": 3.17}, "band_edges_from_the_vacuum_eV": {"r²SCAN+rVV10": {"highest_filled": -4.37, "lowest_empty": -3.68}, "HSE06-D3(BJ)": {"highest_filled": -5.8, "lowest_empty": -2.63}}, "dipole_e_Å": 0.92, "positions_Å": "Fe22 0.02 -0.05 14.03; Cl58 0.01 -0.12 11.51; Cl59 2.42 -0.60 13.89; Cl60 -0.65 -2.53 13.90; Cl62 -2.31 0.38 14.13; N73 0.56 1.98 14.25; C74 0.64 2.97 14.85; C75 0.72 4.14 15.67; H76 0.96 5.02 15.07; H77 -0.24 4.29 16.17; H78 1.52 3.98 16.40; N79 0.24 -0.32 16.08; C80 0.75 -0.54 17.09; C81 1.41 -0.82 18.34; H82 0.84 -0.41 19.17; H83 1.53 -1.89 18.47; H84 2.40 -0.34 18.30"}, {"state": "CH₃CN", "formula": "C₂H₃N", "bader_charges_e": {"N1": -1.26}}, {"state": "the surface without its Fe atom and 2 Cl", "formula": "Fe₂₃Cl₄₆", "other_starts_relaxed_by_dft_lie_higher_by_eV": [0.99], "bonded_neighbours_Å": {"Cl57": "Fe23 2.36, Fe22 2.37", "Cl58": "Fe21 2.25, Fe22 2.45", "Cl59": "Fe14 2.23, Fe23 2.47", "Fe22": "Cl57 2.37, Cl58 2.45, Cl51 2.47, Cl47 2.47, Cl56 2.51, Cl45 2.57", "Fe23": "Cl57 2.36, Cl54 2.46, Cl51 2.47, Cl59 2.47, Cl43 2.53, Cl49 2.56", "Fe21": "Cl58 2.25, Cl63 2.27, Cl56 2.31, Cl55 2.32", "Fe14": "Cl59 2.23, Cl60 2.28, Cl43 2.31, Cl44 2.35"}, "moments_muB": {"cell": 92.0, "sizes on the other Fe": "3.52 to 3.66"}, "gap_eV": {"r²SCAN+rVV10": 0.65, "HSE06-D3(BJ)": 3.09}, "dipole_e_Å": 0.1, "positions_Å": "Fe14 1.84 9.20 13.54; Fe21 8.32 13.50 13.52; Fe22 7.15 11.31 11.53; Fe23 4.30 9.38 11.49; Cl57 4.81 11.68 11.45; Cl58 7.26 11.57 13.97; Cl59 4.03 9.35 13.95"}, {"state": "FeCl₂(CH₃CN)₂", "formula": "FeC₄H₆N₂Cl₂", "bonded_neighbours_Å": {"Fe1": "N4 2.02, N10 2.02, Cl3 2.19, Cl2 2.19"}, "bader_charges_e": {"Fe1": 1.37, "Cl2": -0.67, "Cl3": -0.67, "N4": -1.36, "N10": -1.36}, "moments_muB": {"molecule": 4.0, "Fe1": 3.52, "Cl2": 0.21, "Cl3": 0.21}, "homo_lumo_gap_eV": {"r²SCAN+rVV10": 1.55, "HSE06-D3(BJ)": 3.61}, "positions_Å": "Fe1 8.26 10.73 9.67; Cl2 8.62 9.42 11.40; Cl3 6.72 12.26 9.42; N4 10.03 11.63 9.28; C5 11.00 12.25 9.22; C6 12.21 13.03 9.17; H7 12.81 12.83 10.06; H8 11.95 14.10 9.16; H9 12.78 12.79 8.28; N10 8.12 9.51 8.07; C11 7.87 8.75 7.23; C12 7.54 7.80 6.20; H13 6.48 7.87 5.96; H14 8.12 7.99 5.30; H15 7.76 6.79 6.56"}, {"state": "FeCl₂", "formula": "FeCl₂", "bonded_neighbours_Å": {"Fe1": "Cl2 2.11, Cl3 2.11"}, "bader_charges_e": {"Fe1": 1.21, "Cl3": -0.6}, "moments_muB": {"molecule": 4.0, "Fe1": 3.66, "Cl2": 0.17, "Cl3": 0.17}}]}, "notes_on_the_results": {"doubts": ["In the surface without its Fe atom and 2 Cl two Fe atoms are only 2.65 Å apart, against 3.41 at the start, so they may have bonded.", "Against the bulk crystal the vacancy costs 0.25 eV in r²SCAN+rVV10 but 1.29 in HSE06-D3(BJ), so its form may be peculiar to the former."]}, "run_times": ["r²SCAN+rVV10 relaxation in our DFT code, with the learned potential PET-MAD choosing the steps, 12 runs (69 to 84 atoms): 390 to 4,988 s each on 16 vCPUs (AMD EPYC, AMD EPYC 9755, Intel Xeon).", "r²SCAN+rVV10 single point in our DFT code, with a search for lower electronic states, 12 runs (69 to 84 atoms): 267 to 1,816 s each on 16 vCPUs (AMD EPYC, AMD EPYC 9755, Intel Xeon, Intel Xeon 6975P-C).", "search for low forms with the learned potential PET-MAD and D3(BJ), 7 runs (69 to 84 atoms): 476 to 1,586 s each on 16 vCPUs (AMD EPYC, Intel Xeon).", "search for low forms with the learned potential PET-MAD and D3(BJ) (72 atoms): 801 s on 32 vCPUs (Intel Xeon).", "rev-vdW-DF2 single point in our DFT code, with a search for lower electronic states, 5 runs (69 to 84 atoms): 114 to 538 s each on 16 vCPUs (AMD EPYC, AMD EPYC 9755, Intel Xeon).", "RPBE single point in our DFT code, with a search for lower electronic states, 5 runs (69 to 84 atoms): 156 to 525 s each on 16 vCPUs (AMD EPYC, AMD EPYC 9755, Intel Xeon).", "HSE06-D3(BJ) single point in our DFT code, with a search for lower electronic states, 3 runs (69 to 72 atoms): 55 to 69 s each on one H200.", "anneals by molecular dynamics, and relaxations with a learned potential, and not DFT, 4 runs (69 to 84 atoms): 80 to 119 s each on one shared H100.", "HSE06-D3(BJ) single point in our DFT code, with a search for lower electronic states, 2 runs (78 to 84 atoms): 88 to 105 s each on one H100.", "search for a molecule's low forms with the learned potential OrbMol-v2, 3 runs (3 to 15 atoms): 13 to 88 s each on 8 vCPUs (AMD EPYC).", "r²SCAN+rVV10 relaxation of a molecule in our DFT code, with the learned potential OrbMol-v2 choosing the steps, 3 runs (3 to 15 atoms): 18 to 304 s each on 16 vCPUs (AMD EPYC).", "r²SCAN+rVV10 single point of a molecule in our DFT code, with a search for lower electronic states, 2 runs (3 to 6 atoms): 62 to 71 s each on 8 vCPUs (AMD EPYC, Intel Xeon).", "rev-vdW-DF2 single point of a molecule in our DFT code, with a search for lower electronic states, 2 runs (3 to 6 atoms): 24 to 40 s each on 8 vCPUs (AMD EPYC).", "RPBE single point of a molecule in our DFT code, with a search for lower electronic states, 2 runs (3 to 6 atoms): 12 to 18 s each on 8 vCPUs (AMD EPYC).", "HSE06-D3(BJ) single point of a molecule in our DFT code, with a search for lower electronic states (6 atoms): 26 s on 8 vCPUs (AMD EPYC).", "a run of our DFT code that needed more memory (6 atoms): 226 s on 8 vCPUs (Intel Xeon).", "ωB97M-V single point of a molecule in our DFT code, with a search for lower electronic states (6 atoms): 77 s on 16 vCPUs (AMD EPYC).", "r²SCAN+rVV10 single point of a molecule in our DFT code, with a search for lower electronic states (15 atoms): 158 s on 16 vCPUs (AMD EPYC).", "rev-vdW-DF2 single point of a molecule in our DFT code, with a search for lower electronic states (15 atoms): 123 s on 16 vCPUs (Intel Xeon).", "RPBE single point of a molecule in our DFT code, with a search for lower electronic states (15 atoms): 498 s on 16 vCPUs (Intel Xeon).", "HSE06-D3(BJ) single point of a molecule in our DFT code, with a search for lower electronic states (15 atoms): 20 s on one H100.", "ωB97M-V single point of a molecule in our DFT code, with a search for lower electronic states, 2 runs (3 to 15 atoms): 23 to 76 s each on one H100.", "HSE06-D3(BJ) single point of a molecule in our DFT code, with a search for lower electronic states (3 atoms): 13 s on one H200.", "r²SCAN+rVV10 single point of the bulk crystal in our DFT code, with a search for lower electronic states (3 atoms): 26 s on 16 vCPUs (AMD EPYC).", "rev-vdW-DF2 single point of the bulk crystal in our DFT code, with a search for lower electronic states (3 atoms): 12 s on 16 vCPUs (AMD EPYC).", "RPBE single point of the bulk crystal in our DFT code, with a search for lower electronic states (3 atoms): 18 s on 16 vCPUs (AMD EPYC).", "HSE06-D3(BJ) single point of the bulk crystal in our DFT code, with a search for lower electronic states (3 atoms): 410 s on 16 vCPUs (AMD EPYC)."]}